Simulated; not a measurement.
{"formula": "MgZn2O3", "space_group": "Imm2", "property": "Bader charges", "method": {"name": "r²SCAN, with Bader's analysis of the density", "program": "our DFT code", "known_error": "In our tests on over 100 crystals, our DFT code's and VASP's mean charges of an element differed by 0.01 e in the median, and by about 0.3 e at most, in perchlorates, where our DFT code's match a calculation with all the electrons."}, "notes": ["Sites are numbered by element in the order of the structure's list, and are given only where an element's atoms differ by 0.05 e or more.", "A Bader charge is not an oxidation state: in a salt it's usually smaller, and in an alloy it also counts how the atoms share the space.", "Our own script averages the atoms' charges, and gives any maximum of the density on a bond between two like atoms of a non-metal or metalloid to those atoms.", "The remaining notes are on the crystal's structure and ground state.", "The gap of an oxide of Zn, Cd, In or tetravalent Sn in r²SCAN is often half the real one."], "structure": {"cell": {"a": 3.231, "b": 9.661, "c": 4.536}, "sites": [["Mg", "2a", 0, 0, 0], ["Zn", "4d", 0, 0.3334, 0.0038], ["O", "2b", 0, 0.5, 0.2558], ["O", "4d", 0, 0.1656, 0.252]], "relaxed_in": "r²SCAN", "starting_structure": "a calculated one from the Alexandria database"}, "values": {"mean_charges_e": {"Mg": 1.73, "Zn": 1.26, "O": -1.42}, "charges_of_unlike_sites_e": {"O1": -1.49, "O2": -1.38}, "mean_basin_volumes_Å3": {"Mg": 5.0, "Zn": 10.7, "O": 14.8}}, "ground_state": {"method": "r²SCAN", "program": "our DFT code", "energy_above_hull_meV_per_atom": 47, "magnetic_order": "none"}, "run_times": {"this_property": ["Our DFT code, r²SCAN single point with Bader charges (6 atoms, 540 k-points): 5 s on 4 vCPUs (AMD EPYC)."]}}